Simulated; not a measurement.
{"formula": "Cm4Zr3TiO14", "space_group": "R-3m", "property": "refractive index and optical absorption", "method": {"name": "r²SCAN by independent particles, moved to HSE06's gap, without excitons, local fields, phonons or spin–orbit coupling", "program": "dft", "known_error": "We have no test on magnets, and in our tests on 54 other crystals with direct gaps over 1.2 eV, it missed the refractive index measured below the gap by 3% on average."}, "notes": ["In a magnet one shift for all transitions is crude, and those within an ion's own shell, which colour many such crystals, are missing. If p, d or f levels of Cm form a band edge, spin–orbit coupling mixes them, which can brighten a weak or forbidden transition, though not one that parity forbids, and can shrink the spread between polarisations. r²SCAN misplaces the f levels of Cm, so the transitions from or to them are unreliable.", "Spin–orbit coupling, which is left out, narrows the band gap by an estimated 0.41 eV, and may move the onsets by as much.", "The onsets share the error of HSE06's gap. We have no test on such magnets, and in our tests on four magnetic dioxides of actinides HSE06 missed the measured gap by 0.3 eV on average.", "The remaining notes are on the crystal's structure and ground state.", "Nearly all the compounds of Cm from which the hull is built are copies of like elements' compounds, so a missing competing phase is likelier than usual.", "The gap in r²SCAN is typically 20 to 30% too narrow, by our tests.", "With spin–orbit coupling a gap in r²SCAN is usually too narrow, so it needn't be nearer the real one than the gap without.", "r²SCAN can choose the wrong magnetic order, or give one to a crystal that really has none."], "caution": "Some of these results are doubtful; see the notes after them.", "structure": {"cell": {"a": 7.48, "c": 18.34}, "sites": [["Cm", "3a", 0, 0, 0], ["Cm", "9d", 0.5, 0, 0.5], ["Zr", "9e", 0.5, 0, 0], ["Ti", "3b", 0, 0, 0.5], ["O", "6c", 0, 0, 0.1258], ["O", "18h", 0.1313, 0.8687, 0.4447], ["O", "18h", 0.1406, 0.8594, 0.698]], "relaxed_in": "r²SCAN", "starting_structure": "a guess, made by putting other elements into another crystal's structure, with its cell estimated from like compounds, by learned potentials and a fit to DFT's volumes"}, "values": {"refractive_index_at_long_wavelengths": 2.11, "electronic_permittivity": 4.47, "refractive_index_at_589_nm": 2.16, "refractive_index_at_589_nm_by_polarisation": {"across c": 2.15, "along c": 2.17}, "birefringence_at_long_wavelengths": 0.019, "birefringence_at_589_nm": 0.02, "abbe_number": 34, "onset_of_direct_absorption_at_1_per_μm_eV": 4.5, "onset_above_band_gap_eV": 0.43, "onset_of_direct_absorption_at_10_per_μm_eV": 5.19, "direct_absorption_at_589_nm_per_μm": 0, "efficiency_of_an_ideal_solar_cell_0.5_μm_thick_by_direct_absorption_percent": 0.0}, "ground_state": {"method": "r²SCAN", "program": "dft", "energy_above_hull_meV_per_atom": 11, "magnetic_order": "ferrimagnetic"}, "notes_on_the_results": {"notes": ["Every transition is moved up by 1.48 eV, which makes the least direct gap 4.25 eV, as in HSE06. The band gap in HSE06 is 4.08 eV, and without phonons nothing is absorbed between the two.", "The transition across r²SCAN's least direct gap, at Γ, is weak: its Kane energy 2|p|²/m is 0.07 eV, as a mean over polarisations (0.11 across c and 0.00 along c). The first transition at that point whose mean Kane energy is 1 eV or more lies 1.22 eV higher.", "Some polarisation reaches 1 per μm at 4.47 eV, and at 4.66 eV all of them do, a spread of 0.18 eV. By axis, it is first reached at 4.51 eV across c and 4.50 eV along c. In between, the strongest absorption falls back to 1.8 per μm, at 4.59 eV.", "Up to 11 eV, the mean ε₂, smoothed by 0.1 eV, has a peak of 5.4 at 8.6 eV.", "The order of its spins splits polarisations that the given structure makes alike, so the spread of the onsets is unsure, and the birefringence may owe something to that order.", "The remaining notes are on the crystal's structure and ground state.", "Its opposed Cm moments are equal, as in an antiferromagnet, and it counts as ferrimagnetic only because no symmetry relates their sites."]}, "run_times": {"this_property": ["HSE06 single point with band energies (22 atoms, 3×3×3 k-mesh, bands at 5 k-points, spin-polarised): 3.1 min on 16 vCPUs (AMD EPYC).", "r²SCAN single point with independent-particle optics, 2 runs (22 atoms, 128 k-points, spin-polarised): 34 s (1 k-point for the optics, 103 empty bands) and 12 min (133 empty bands, k·p interpolation between the k-points) on 16 vCPUs (AMD EPYC).", "Together these used 4.1 vCPU-hours."]}}